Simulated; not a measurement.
{"formula": "Dy2Pd2In", "space_group": "P4/mbm", "property": "surface energy and work function", "of": {"face": "(1 1 0)", "terminations": ["half a plane of Dy, with 2 In at 0.83 Å beneath it as cut", "half a plane of Dy, with Pd at 0.51 Å beneath it as cut"]}, "method": {"name": "r²SCAN on a slab", "program": "our DFT code", "known_error": "In our r²SCAN tests, work functions were 0.2 eV too low on average and up to 0.7 (37 faces of 16 crystals), and five elements' mean surface energies within 21% of measurement; compounds' are untested."}, "notes": ["The surface stress is rough: in our test on one face of a metal, it went from 0.8 to 1.9 N/m with the mesh and the thickness.", "The cut leaves half of one plane on each side, and a face that ends in a whole plane can have very different values.", "The slab's two sides differ, so its energy and stress are their means, and any pair of numbers is in the order of the terminations.", "The slab is bare and stoichiometric. A learned potential (PET-OMat) chose its cut and starting positions, from which r²SCAN relaxed it, with its middle held. A reconstruction may have been missed, and no other thickness was tried.", "The remaining notes are on the crystal's structure and ground state.", "Dy is calculated as trivalent, with its 4f electrons held in the core, so their moment and levels are left out. Its PAW file is pslibrary's, regenerated with an added f projector that was set by agreement with VASP."], "caution": "The crystal's structure or ground state is in some doubt; see the notes after the results.", "structure": {"cell": {"a": 7.695, "c": 3.665}, "sites": [["Dy", "4g", 0.1741, 0.6741, 0], ["Pd", "4h", 0.3724, 0.8724, 0.5], ["In", "2b", 0, 0, 0.5]], "relaxed_in": "r²SCAN", "starting_structure": "a calculated one from the Materials Project", "slab": {"atoms": 60, "thickness_A": 16.3, "surface_cell": {"a": 3.67, "b": 21.77, "gamma": 90.0}}}, "values": {"mean_surface_energy_J_per_m2": 1.36, "work_function_eV": [3.83, 3.53], "mean_tensile_surface_stress_averaged_over_directions_N_per_m": 1.1, "outer_atoms_move_out_from_slab_middle_A": [{"Dy": -0.18}, {"Dy": -0.27}]}, "ground_state": {"method": "r²SCAN", "program": "our DFT code", "energy_above_hull_meV_per_atom": 0, "magnetic_order_without_4f_moments": "none"}, "notes_on_the_results": {"notes": ["The cut breaks 15.0 Dy–In (3.38 Å), 12.5 Dy–Pd (2.83 to 2.98 Å) and 10.0 Pd–In (3.03 Å) bonds per nm², for the two new faces together.", "Another cut of this face gives 1.33 J/m², as the mean of its two sides.", "Another cut of this face gives 1.39 J/m².", "The remaining notes are on the crystal's structure and ground state.", "Learned potentials relaxed some other structures of this formula and put them higher, and DFT didn't calculate them, so one may still be lower."]}, "run_times": {"this_property": ["The learned potential PET-OMat, first guess at the structure, which DFT may not use (10 atoms): 9 s on 4 vCPUs (AMD EPYC).", "The learned potential PET-OMat, screening and relaxations of candidate slabs, 3 runs (at most 112 atoms): from 49 s (1 face) to 3.4 min (10 faces) on 16 vCPUs (AMD EPYC), summing to 5.2 min.", "Our DFT code, r²SCAN relaxation in a fixed cell, 6 runs (cell with vacuum): from 44 s (20 atoms, 50 k-points, 5 steps) to 5.0 min (60 atoms, 20 k-points, 5 steps) on 16 vCPUs (AMD EPYC), summing to 11 min.", "Our DFT code, r²SCAN single point, 11 runs: from 17 s (10 atoms, 1,080 k-points) to 3.3 min (60 atoms, 45 k-points, cell with vacuum) on 16 vCPUs (AMD EPYC), summing to 12 min.", "Together these used 7.3 vCPU-hours.", "These runs were for 6 cuts of its faces together."]}}